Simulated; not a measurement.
{"formula": "Sr4Th3PuN8", "space_group": "R-3m", "property": "refractive index and optical absorption", "method": {"name": "r²SCAN by independent particles, moved to HSE06's gap, without excitons, local fields, phonons or spin–orbit coupling", "program": "dft", "known_error": "We have no test on magnets, and in our tests on 54 other crystals with direct gaps over 1.2 eV, it missed the refractive index measured below the gap by 3% on average."}, "notes": ["Spin–orbit coupling, which is left out, splits a partly filled f shell, and may change the gap and this spectrum markedly.", "The onsets share the error of HSE06's gap. We have no test on such magnets, and in our tests on four magnetic dioxides of actinides HSE06 missed the measured gap by 0.3 eV on average.", "The remaining notes are on the crystal's structure and ground state.", "A partly filled 5f shell has several states in r²SCAN, and a calculation can end in one that is up to 0.1 eV per atom above the lowest, with another gap and another ranking of the magnetic orders.", "r²SCAN puts the filled 5f levels of plutonium too high and the empty ones too low, so the real gap may be much wider than r²SCAN's.", "With spin–orbit coupling a gap in r²SCAN is usually too narrow, so it needn't be nearer the real one than the gap without.", "r²SCAN can choose the wrong magnetic order, or give one to a crystal that really has none."], "caution": "Some of these results are doubtful; see the notes after them.", "values": {"refractive_index_at_long_wavelengths": 2.63, "electronic_permittivity": 6.92, "refractive_index_at_589_nm": 2.83, "refractive_index_at_589_nm_by_polarisation": {"across c": 2.91, "along c": 2.68}, "birefringence_at_long_wavelengths": 0.246, "birefringence_at_589_nm": 0.261, "abbe_number": null, "onset_of_direct_absorption_at_1_per_μm_eV": 1.43, "onset_above_band_gap_eV": 0.1, "onset_of_direct_absorption_at_10_per_μm_eV": 2.32, "direct_absorption_at_589_nm_per_μm": 8.2, "efficiency_of_an_ideal_solar_cell_0.5_μm_thick_by_direct_absorption_percent": 29.6}, "structure": {"cell": {"a": 7.382, "c": 18.185}, "sites": [["Sr", "3a", 0, 0, 0], ["Sr", "9e", 0.5, 0, 0], ["Th", "9d", 0.5, 0, 0.5], ["Pu", "3b", 0, 0, 0.5], ["N", "6c", 0, 0, 0.2369], ["N", "18h", 0.1635, 0.8365, 0.5695]], "relaxed_in": "r²SCAN", "starting_structure": "a calculated one from the Alexandria database"}, "ground_state": {"method": "r²SCAN", "program": "dft", "energy_above_hull_meV_per_atom": 18, "magnetic_order": "ferromagnetic", "kind_of_order_is_decided_in_this_method": false}, "notes_on_the_results": {"notes": ["Every transition is moved up by 0.70 eV, which makes the least direct gap 1.32 eV, as in HSE06. That is also its band gap. The calculated cell is nearly 4 copies of a smaller one, whose bands it folds together, so the least direct gap here may be an indirect gap of that smaller cell.", "The transition across r²SCAN's least direct gap, at Γ in this cell's folded zone, is weak: its Kane energy 2|p|²/m is 0.63 eV, as a mean over polarisations (0.95 across c and 0.00 along c). That is summed over the 2 transitions within about 0.03 eV of the lowest. The first transition at that point whose mean Kane energy is 1 eV or more lies 0.91 eV higher.", "Some polarisation reaches 1 per μm at 1.36 eV, and at 1.72 eV all of them do, a spread of 0.36 eV. By axis, it is first reached at 1.38 eV across c and 1.67 eV along c.", "Up to 8 eV, the mean ε₂, smoothed by 0.1 eV, has a peak of 5.8 at 7.1 eV.", "Light of 589 nm lies above the direct gap, so the index there is the real part of a complex one, which we haven't tested and which can change fast with the wavelength. The mean index doesn't rise from 656 nm to 486, where it is 2.89 and 2.84, so it has no Abbe number.", "Sunlight (AM1.5G) offers 35.4 mA/cm² above the band gap of 1.32 eV, of which a film 500 nm thick on a mirror, with no reflection at its front, absorbs 31.4. With only the radiative loss of a perfect absorber with that gap, a film's efficiency would be 29.6%. That is as uncertain as the absorption near the edge.", "The shift exceeds the gap that it corrects, so the strength of the absorption near the edge is uncertain. Where that absorption is strong, the index is uncertain too, even at long wavelengths. In a magnet one shift for all transitions is crude, and those within an ion's own shell, which colour many such crystals, are missing. Its magnetic order, with its orbitals, has less symmetry than the given structure, and so adds to any difference between polarisations. Domains, or warmth, would average that part out. With Pu, spin–orbit coupling could lower the edge by anything from almost nothing to about 1.2 eV, and no value from this spectrum is corrected for that. If p, d or f levels of Pu form a band edge, spin–orbit coupling mixes them, which can brighten a weak or forbidden transition, though not one that parity forbids, and can shrink the spread between polarisations. r²SCAN misplaces the f levels of Pu, so the transitions from or to them are unreliable.", "The order of its spins splits polarisations that the given structure makes alike, so the spread of the onsets is unsure, and the birefringence may owe something to that order.", "The remaining notes are on the crystal's structure and ground state.", "The ground state's moments on plutonium are the spins alone, without the orbital moments that spin–orbit coupling brings. The real moments on plutonium, and their order, may be quite different, or they may vanish.", "The magnetic order is undecided, since the lowest states are too close to rank with confidence.", "The gap depends on the order: in r²SCAN and on the same k-points, another state, with opposed spins and no net moment, has a gap that is 0.18 eV wider.", "A distortion to a lower symmetry shifts atoms by up to 0.04 Å, which is averaged out in the structure that is given."]}, "run_times": {"this_property": ["HSE06 single point with band energies, 2 runs (16 atoms, 3×3×3 k-mesh, bands at 5 k-points, spin-polarised): 9.3 to 12 min each on 16 vCPUs (Intel Xeon).", "PBEsol+U single point, 2 runs (16 atoms, 2×2×2 k-mesh, spin-polarised): 18 to 29 s each on 4 vCPUs (Intel Xeon).", "PBEsol+U search for the lowest filling of the orbitals (16 atoms, 2×2×2 k-mesh, spin-polarised, light settings): 2.4 min on 4 vCPUs (Intel Xeon).", "r²SCAN single point with independent-particle optics, 2 runs (16 atoms, 5×5×5 k-mesh, spin-polarised): 42 s (1 k-point for the optics, 91 empty bands) and 8.3 min (125 empty bands, k·p interpolation between the k-points) on 16 vCPUs (AMD EPYC).", "Together these used 8.4 vCPU-hours."]}}